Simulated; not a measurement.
{"material": "A free film of wurtzite (P6₃mc) AlN with (10-10) faces, 7 layers of cations thick, at its crystal's own lattice, bare", "series": ["A free film of wurtzite (P6₃mc) AlN with (10-10) faces, at its crystal's own lattice, bare. What changes is the thickness.", "A free film of a compound in the phase wurtzite (P6₃mc) with (10-10) faces, 7 layers of cations thick, at its crystal's own lattice, bare. What changes is the compound."], "method": "Plane-wave PAW DFT in VASP 6.6.1, with static nuclei and a 600 eV cutoff, on a neutral periodic film of Al14N14 with 14 Å of vacuum and a dipole correction. It was cut from the crystal's r²SCAN+rVV10 structure (indexed on a cell of 3.102, 3.102 and 4.970 Å at 90.0°, 90.0° and 120.0°), with a face of 3.102 × 4.970 Å at 90.0°. Energies are on a 4×2 k-mesh that is shifted off Γ. Levels are on a 4×4 one with Γ, which can miss a band's edge, and so are HSE06's energies, as differences from r²SCAN+rVV10's. One-shot HSE06 is HSE06's energy and levels on r²SCAN+rVV10's orbitals, without self-consistency. There is no vibrational energy, substrate or electrode. The learned potential PET-MAD, with an electrostatic term of ours, relaxed 231 arrangements of a face on 2 cuts of the crystal, with the inside held, and then 23 whole films. It also relaxed 3 starts made from the forms that like films take at another thickness or strain, in a smaller cell or in a like compound. With steps from PET-MAD, r²SCAN+rVV10 relaxed 1 structure. No larger cell was searched, and no other phase unless this film or a like one fell into it. Every atom was free, with no symmetry. The other functionals' values are single points on that structure and on its crystal's. By our own marks, a film keeps its phase if at most a twentieth of its middle layers' bonds break, as few are new, and as vectors they lie within 0.28 Å of the crystal's on average. A bond that moves by over 1.2 Å counts as broken.", "known_errors": ["r²SCAN+rVV10's bare surface energies, as means over Wulff shapes, against 17 measured on oxides, nearly all by calorimetry on powders: 28% off on average (our mark is 25%), and 7 are too large in size; the changes between them are 79% off (mark 50%), and 37 of 49 go the right way. This missed our marks. The measurements disagree too: monoclinic ZrO2 has 3.45 J/m² by its heat of solution (Radha et al., 2009), and 1.93 by that of adsorbing water (Drazin and Castro, 2015).", "r²SCAN+rVV10's shifts of the outer atoms, against 18 from diffraction on TiO2, Al2O3, MgO and ZnO: 64% off on average (our mark is 40%), and 12 are too large in size; 16 of 18 have the right sign. This missed our marks.", "The crystals' ionisation energies in HSE06, one-shot or self-consistent, against 9 from photoemission on oxides and GaN: 7% off on average (our mark is 10%), and 3 are too large in size; the changes between them are 71% off (mark 50%), and 24 of 27 go the right way. This missed our marks.", "A search with twice the effort, from another seed, found a lower form, by over 0.02 J/m², in 0 of 40 bare films that keep their phase. The largest gain was 0.00 J/m², or 0% of their mean surface energy.", "The records give the forms so found, but a film with no such start may have missed as much.", "In PBEsol, Quantum ESPRESSO's energies for each area differ from VASP's by 1.1% on average, in 82 of our bare films.", "On average over the 39 of our bare AlN films that had both, one-shot HSE06 differs from self-consistent HSE06 by 0.2% in the energy for each area, +0.12 eV (+1.9%) in the ionisation energy and +0.01 eV (+0.3%) in the gap."], "thickness_at_the_crystal's_density_nm": 1.88, "r²SCAN+rVV10_phase": "Of the 32 bonds that its middle has as cut, it has broken 0, and it has made 0 new. As vectors they lie 0.01 Å from the crystal's. The coordination there is 4.0. So it keeps its phase.", "energies": {"about": "The film's energy over that of its crystal, for the area of its two faces, so it's their mean.", "surface_energy_J_per_m2": {"r²SCAN+rVV10": 2.643, "r²SCAN": 2.448, "PBEsol": 2.354, "LDA": 2.464, "one-shot HSE06": 2.365, "spread_as_percent_of_the_main_value": 11}, "the_compound's_usual_phase": "wurtzite (P6₃mc)", "the_film's_energy_over_that_phase's_crystal_meV_per_cation": {"r²SCAN+rVV10": 363.3, "r²SCAN": 336.4, "PBEsol": 323.6, "LDA": 338.7, "one-shot HSE06": 325.0}}, "r²SCAN+rVV10_stress": {"about": "The film's stress beyond its crystal's, as the mean of its two faces. It's positive where a face would shrink, and x is along the cell's first axis.", "surface_stress_N_per_m": {"xx": -2.74, "yy": -1.04, "xy": 0.0}}, "r²SCAN+rVV10_polarisation": {"cations'_mean_shift_against_the_anions_along_x_y_and_the_normal_A": {"in_the_crystal": [0.0, 0.588, 0.0], "in_the_film's_middle": [0.0, 0.589, 0.0]}, "about_that_shift": "The film's is the crystal's, plus the mean change in each middle cation's offset from the centre of the 5 anions that are its nearest in the unstrained crystal.", "that_shift_in_the_middle_along_the_crystal's_as_percent_of_it": 100}, "levels_eV": {"the_top's_vacuum_over_the_bottom's": {"r²SCAN+rVV10": 0.0, "r²SCAN": 0.0, "PBEsol": 0.0, "LDA": 0.0}, "about_the_edges": "Against the vacuum beside each face. The film's own edges are its last filled and first empty levels, wherever in the film they lie. The crystal's edges are those of the bulk, placed by the mean potential at the middle layers' cations, so they leave out surface states and confinement.", "the_film's_own_edges": {"r²SCAN+rVV10": {"top": {"ionisation_energy": 5.84, "electron_affinity": 2.62}, "bottom": {"ionisation_energy": 5.84, "electron_affinity": 2.62}, "gap": 3.22}, "one-shot HSE06": {"top": {"ionisation_energy": 6.45, "electron_affinity": 2.47}, "bottom": {"ionisation_energy": 6.45, "electron_affinity": 2.46}, "gap": 3.99}}, "the_crystal's_edges": {"r²SCAN+rVV10": {"top": {"ionisation_energy": 6.25, "electron_affinity": 1.34}, "bottom": {"ionisation_energy": 6.25, "electron_affinity": 1.33}, "gap": 4.92}, "one-shot HSE06": {"top": {"ionisation_energy": 6.82, "electron_affinity": 1.22}, "bottom": {"ionisation_energy": 6.81, "electron_affinity": 1.22}, "gap": 5.6}}}, "r²SCAN+rVV10_structure": {"about": "Coordinations are Hoppe's effective ones, with their weighted bond lengths. An anion's charge is Bader's, with its hydrogens'. A face's anions are those down to 1.2 Å under its outer layer of cations.", "space_group_within_0.05_A": "Pmn2_1", "its_cut_leaves_two_like_faces": true, "the_crystal": {"coordination": 4.0, "bond_A": 1.888, "bader_charge_e": 2.42, "anions": ["2 N on 4 cations at 1.89 Å, -2.42 e"]}, "layers_of_cations_from_the_top": {"coordination": [3.4, 4.0, 4.0, 4.0, 4.0, 4.0, 3.4], "bond_A": [1.84, 1.888, 1.888, 1.888, 1.888, 1.888, 1.84], "bader_charge_e": [2.38, 2.41, 2.42, 2.42, 2.42, 2.41, 2.38]}, "spacings_between_them_A": [2.614, 2.676, 2.684, 2.684, 2.676, 2.614], "their_changes_from_the_crystal's_percent": [-2.7, -0.4, -0.1, -0.1, -0.4, -2.7], "each_face's_anions_and_any_foreign_ones_inside": {"top": ["1 N on 3 cations at 1.80 Å, -2.33 e", "1 N on 4 cations at 1.88 Å, -2.43 e"], "bottom": ["1 N on 3 cations at 1.80 Å, -2.33 e", "1 N on 4 cations at 1.88 Å, -2.43 e"]}, "cell_A": [[3.102, 0.0, 0.0], [0.0, 4.97, 0.0], [0.0, 0.0, 30.9]], "fractional_positions": {"N": "0.4904 0.8773 0.7738; 0.9904 0.3762 0.7465; 0.9904 0.8824 0.6883; 0.4904 0.3817 0.6593; 0.4904 0.8828 0.6014; 0.9904 0.3827 0.5724; 0.9904 0.8829 0.5145; 0.4904 0.3829 0.4855; 0.4904 0.8827 0.4276; 0.9904 0.3828 0.3986; 0.9904 0.8818 0.3407; 0.4904 0.3825 0.3117; 0.4904 0.8762 0.2535; 0.9904 0.3773 0.2262", "Al": "0.4904 0.5252 0.7672; 0.9904 0.9944 0.7489; 0.9904 0.5032 0.6871; 0.4904 0.9988 0.6598; 0.4904 0.5016 0.6012; 0.9904 0.0009 0.5725; 0.9904 0.5013 0.5144; 0.4904 0.0013 0.4856; 0.4904 0.5009 0.4275; 0.9904 0.0016 0.3988; 0.9904 0.4988 0.3402; 0.4904 0.0032 0.3129; 0.4904 0.4944 0.2511; 0.9904 0.0252 0.2328"}}, "run_times": ["a crystal's r²SCAN+rVV10 relaxation in VASP, with steps from PET-MAD (4 atoms): 162 s on 8 vCPUs (AMD EPYC).", "a search of the faces with the learned potential PET-MAD, 3 runs (28 atoms): 71 to 114 s each on 16 vCPUs (AMD EPYC, Intel Xeon).", "a film's r²SCAN+rVV10 relaxation in VASP, with steps from PET-MAD (28 atoms): 285 s on 16 vCPUs (AMD EPYC).", "relaxations with the learned potential PET-MAD, 2 runs (28 atoms): 24 to 33 s each on 8 vCPUs (AMD EPYC).", "a film's single points in VASP, in r²SCAN+rVV10, r²SCAN, PBEsol and the LDA, with Bader's charges by critic2 (28 atoms): 305 s on 16 vCPUs (AMD EPYC).", "a film's one-shot HSE06 single point in VASP, after one in r²SCAN+rVV10 (28 atoms): 282 s on 16 vCPUs (AMD EPYC).", "a crystal's single points in VASP, in r²SCAN+rVV10, r²SCAN, PBEsol and the LDA, with Bader's charges by critic2, 2 runs (4 atoms): 93 to 229 s each on 8 vCPUs (AMD EPYC).", "a crystal's one-shot HSE06 single point in VASP, after one in r²SCAN+rVV10, 2 runs (4 atoms): 56 to 73 s each on 8 vCPUs (AMD EPYC)."]}